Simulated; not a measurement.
{"formula": "Co2O(PO4)", "space_group": "I4_1/amd", "property": "a calculation that gave no result", "of": {"calculation": "a search for hops in a learned potential", "settings": {"ion": "O", "by": "interstitial"}}, "method": {"name": "a search for hops in a learned potential, for the crystal as relaxed in r²SCAN+U (U = 2.3 eV on Co)", "program": "UPET 0.3.1, and the DFT code"}, "notes": ["The remaining notes are on the crystal's structure and ground state.", "A real form can lie above another if it is made at high pressure or temperature. DFT can also misrank two forms, as r²SCAN puts rutile above anatase, and hcp Co above bcc.", "r²SCAN+U can choose the wrong magnetic order, or give one to a crystal that really has none."], "caution": "The crystal's structure or ground state is in some doubt; see the notes after the results.", "structure": {"origin_choice": 2, "cell": {"a": 5.371, "c": 12.039}, "sites": [["Co", "8c", 0, 0, 0], ["P", "4b", 0, 0.25, 0.375], ["O", "4a", 0, 0.75, 0.125], ["O", "16h", 0, 0.0098, 0.3059]], "relaxed_in": "r²SCAN+U (U = 2.3 eV on Co)", "starting_structure": "a calculated one from the Materials Project"}, "ground_state": {"method": "r²SCAN+U", "program": "dft", "energy_above_hull_meV_per_atom": 43, "magnetic_order": "antiferromagnetic"}, "notes_on_the_results": {"notes": ["No barrier is given for interstitial O, since the search in the learned potential failed to reach the saddle of a hop that may decide the barrier. So DFT had no sound path to calculate. The search ran in the learned potential PET-OMat, in a supercell of 128 atoms that repeats every 10.7 Å, with the crystal's lattice held. The interstitial and its saddles were then relaxed again in a cell of 256 atoms (14.2 Å), whose energies are given. In PET-OMat the perfect supercell is slightly unstable: relaxed from small random shifts, its atoms end up to 0.15 Å from their sites, and its energy falls by 1.5 meV per atom, or 0.19 eV in all. The hops are those of the distorted supercell, with one of each kind standing for the rest. The interstitial can rest in several forms. Form A is at (0.00, 0.56, 0.12), with 1 Co at 1.78 Å and 1 O at 1.36 Å. Form B, which is 0.05 eV higher, is at (0.42, 0.25, 0.02), with 1 P at 1.62 Å and 1 O at 1.45 Å. Form C, which is 0.64 eV higher, is at (0.00, 0.66, 0.18), with 2 Co at 1.89 to 1.93 Å and 1 O at 1.35 Å. Form D, which is 0.61 eV higher, is a pair of O atoms 1.35 Å apart that share one O1 site. Form E, which is 1.05 eV higher, is at (0.30, 0.06, 0.02), with 1 Co at 1.80 Å and 1 O at 1.45 Å. Energies are counted from the interstitial's lowest form. The interstitial's lowest hops are one from form A to form A, in which 2 atoms move together, by 1.05 and 1.05 Å, with its saddle at 0.08 eV; one from form A to form D, in which the interstitial only turns in place, 2 atoms moving by 0.85 and 0.82 Å, at 0.66 eV; one from form D to form C, in which 2 atoms move, but not in step, by 1.02 and 0.82 Å, at 0.75 eV; one from form B to form E, in which 2 atoms move together, by 1.10 and 0.96 Å, at 1.21 eV; one from form A to form B, in which 2 atoms move, but not in step, by 2.29 and 1.80 Å, at 1.44 eV in the smaller cell. A saddle that is given only for the smaller cell couldn't be followed into the larger. Of 40 candidate hops, 7 were followed to a saddle. The search dropped 3 of the 40 beforehand, for lying over about 5 eV halfway or for sliding to another resting place. As the potential relaxes them, without DFT, the hops that it followed to a saddle cross the crystal in the ab plane at 1.44 eV, which is at best an upper limit. That figure doesn't count as a value. Halfway along, and roughly relaxed by the potential in the smaller cell, one hop whose saddle wasn't reached lies at 1.05 eV. The search broke down there, so that is no result. Its band had its highest image at 2.79 eV when given up, which is no result either. Every barrier, place, length and energy here, but the perfect crystal's, comes from structures that the learned potential relaxed and DFT didn't. Fixed settings of the search for hops, unless a run says otherwise: BFGS relaxes the defect's forms to 0.015 eV/Å or for 150 steps, whichever comes first. Each hop is first relaxed halfway along, in up to 5 of the roomiest ways past the atoms in between. Only hops that may bear on a barrier, and a few more, get a band, by one of those ways. Another way gets one only if its middle lies below that band's top, so a lower way can be missed. A band starts with 5 to 9 images between its ends, and has springs of 1 eV/Å² and the improved tangent. FIRE moves it to 0.3 eV/Å or for 25 steps, and then, with its top image climbing and looser limits for the others, to 0.04 eV/Å or for 80 steps. A band that passes a resting place is split there. A top image that hasn't settled is then moved on its own, by BFGS. A hop is given up if its ends relax to other places, if over 0.12 eV/Å is left on its top image, or if an atom jumps over 2.2 Å between images. In a larger cell BFGS relaxes each form and saddle to 0.01 eV/Å or for 110 steps, with a saddle kept from moving along its unstable mode, or along its band if none is found. It counts as lost there if its fastest atom's distance to one of its 4 nearest neighbours changes by over 0.3 Å. Any band still running 120 minutes into the search is stopped, and so is any relaxation at 180 minutes. Fixed settings of the denser bands in PET-OMat: up to 12 hops that still have no saddle, and may decide the easiest path or the barrier that was asked for, get such bands from two starts, and keep the lower. Those have 7 to 35 images between their ends, whatever number the run has set, and springs of 5 eV/Å². FIRE moves them whole for up to 250 steps, and only then do their top images climb, by BFGS. They are given up 220 minutes into the search, and in this potential the search's other two limits on time are 180 minutes longer than usual. Within one search, any second potential only recalculates the energies, with no atom moved, and its figures aren't given here.", "The remaining notes are on the crystal's structure and ground state.", "Another structure of this formula, one from the Materials Project in space group C2/c, lies 23 meV per atom below the crystal.", "The crystal comes out as a metal with its U, which suits insulators: a U favours moments, and an order of charges or orbitals that would open a gap can be missed."]}, "run_times": {"this_calculation": ["The learned potential PET-OMat, relaxations and nudged elastic bands for an interstitial's hops, then single points of the smaller cell in MACE-MPA-0 (129 atoms, at least 7 paths, minima and saddles relaxed again with 257 atoms): 4.0 h on 16 vCPUs (Intel Xeon)."]}}